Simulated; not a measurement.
{"formula": "CeAuAl3", "space_group": "I4mm", "property": "Bader charges", "method": {"name": "r²SCAN, with Bader's analysis of the density", "program": "our DFT code", "known_error": "In our tests on over 100 crystals, our DFT code's and VASP's mean charges of an element differed by 0.01 e in the median, and by about 0.3 e at most, in perchlorates, where our DFT code's match a calculation with all the electrons."}, "notes": ["Sites are numbered by element in the order of the structure's list, and are given only where an element's atoms differ by 0.05 e or more.", "A Bader charge is not an oxidation state: in a salt it's usually smaller, and in an alloy it also counts how the atoms share the space.", "Our own script averages the atoms' charges, and gives any maximum of the density on a bond between two like atoms of a non-metal or metalloid to those atoms.", "Electrons between the atoms, as in an electride, count as an atom's unless the density has a maximum there.", "The values leave out spin–orbit coupling.", "The remaining notes are on the crystal's structure and ground state.", "r²SCAN leaves the 4f electron of trivalent Ce at the Fermi level, which can make an insulator a metal. A partly filled 4f shell has several states in r²SCAN, and a calculation can end in one that is up to 0.1 eV per atom above the lowest.", "r²SCAN can give a metal moments that are too large, or that the real one lacks, and can choose the wrong order."], "caution": "The crystal's structure or ground state is in some doubt; see the notes after the results.", "values": {"mean_charges_e": {"Ce": 1.43, "Au": -3.15, "Al": 0.57}, "charges_of_unlike_sites_e": {"Al1": -0.05, "Al2": 0.89}, "mean_basin_volumes_Å3": {"Ce": 22.1, "Au": 35.4, "Al": 14.8}}, "structure": {"cell": {"a": 4.314, "c": 10.947}, "sites": [["Ce", "2a", 0, 0, 0], ["Au", "2a", 0, 0, 0.3615], ["Al", "2a", 0, 0, 0.5886], ["Al", "4b", 0, 0.5, 0.2373]], "relaxed_in": "r²SCAN", "starting_structure": "a calculated one from the Materials Project"}, "ground_state": {"method": "r²SCAN", "program": "our DFT code", "energy_above_hull_meV_per_atom": 0, "magnetic_order": "antiferromagnetic", "kind_of_order_is_decided_in_this_method": false}, "notes_on_the_results": {"notes": ["The remaining notes are on the crystal's structure and ground state.", "The magnetic order is undecided, since the lowest states are too close to rank with confidence.", "Spin–orbit coupling takes the ground state's density of states at the Fermi level from 0.28 to 0.77 per eV per atom. So large a change may come from a sharp peak, and is then unreliable."]}, "run_times": {"this_property": ["Our DFT code, r²SCAN single point with Bader charges (10 atoms, 448 k-points, spin-polarised): 1.7 min on 16 vCPUs (AMD EPYC)."]}}